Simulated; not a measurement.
{"formula": "C8H16", "space_group": "P2_1/c", "property": "electric field gradients and quadrupole couplings", "method": {"name": "r²SCAN+rVV10", "program": "dft", "known_error": "In our tests on 74 crystals, 83 quadrupole couplings of various elements lay typically 10% from the measured ones, and within 25% four times in five, though small ones can be far off."}, "notes": ["The gradients are for atoms at rest. Vzz is the tensor's principal value of largest size. A coupling is the size of eQVzz/h, for the isotope's tabulated quadrupole moment Q (Stone, IAEA, INDC(NDS)-0833, 2021). A site's number counts its element's sites in the structure's order.", "Our tests had no ²H. Where water or a CH₃, NH₃ or NH₄ group turns, a measured coupling is an average, and can be far smaller.", "The remaining notes are on the crystal's structure and ground state.", "In a crystal of molecules, the gap in r²SCAN+rVV10 was typically 35 to 45% narrower than by G₀W₀ in our tests."], "values": {"sites": {"C1": {"Vzz_1e21_V_per_m2": -0.31, "asymmetry": 0.22}, "C2": {"Vzz_1e21_V_per_m2": -0.25, "asymmetry": 0.53}, "C3": {"Vzz_1e21_V_per_m2": 0.22, "asymmetry": 0.3}, "C4": {"Vzz_1e21_V_per_m2": 0.3, "asymmetry": 0.31}, "H1": {"Vzz_1e21_V_per_m2": 2.71, "asymmetry": 0.02, "Vzz_axis": "towards a neighbouring C", "isotope": "2H", "quadrupole_coupling_size_MHz": 0.187, "highest_NQR_line_MHz": 0.141}, "H2": {"Vzz_1e21_V_per_m2": 2.7, "asymmetry": 0.02, "Vzz_axis": "towards a neighbouring C", "isotope": "2H", "quadrupole_coupling_size_MHz": 0.187, "highest_NQR_line_MHz": 0.141}, "H3": {"Vzz_1e21_V_per_m2": 2.76, "asymmetry": 0.02, "Vzz_axis": "towards a neighbouring C", "isotope": "2H", "quadrupole_coupling_size_MHz": 0.19, "highest_NQR_line_MHz": 0.144}, "H4": {"Vzz_1e21_V_per_m2": 2.75, "asymmetry": 0.02, "Vzz_axis": "towards a neighbouring C", "isotope": "2H", "quadrupole_coupling_size_MHz": 0.19, "highest_NQR_line_MHz": 0.143}, "H5": {"Vzz_1e21_V_per_m2": 2.78, "asymmetry": 0.03, "Vzz_axis": "towards a neighbouring C", "isotope": "2H", "quadrupole_coupling_size_MHz": 0.192, "highest_NQR_line_MHz": 0.146}, "H6": {"Vzz_1e21_V_per_m2": 2.66, "asymmetry": 0.01, "Vzz_axis": "towards a neighbouring C", "isotope": "2H", "quadrupole_coupling_size_MHz": 0.184, "highest_NQR_line_MHz": 0.138}, "H7": {"Vzz_1e21_V_per_m2": 2.81, "asymmetry": 0.02, "Vzz_axis": "towards a neighbouring C", "isotope": "2H", "quadrupole_coupling_size_MHz": 0.194, "highest_NQR_line_MHz": 0.147}, "H8": {"Vzz_1e21_V_per_m2": 2.8, "asymmetry": 0.02, "Vzz_axis": "towards a neighbouring C", "isotope": "2H", "quadrupole_coupling_size_MHz": 0.194, "highest_NQR_line_MHz": 0.146}}}, "structure": {"cell": {"a": 5.906, "b": 5.316, "c": 11.47, "beta": 103.34}, "sites": [["C", "4e", 0.042, 0.0422, 0.1293], ["C", "4e", 0.1332, 0.1537, 0.933], ["C", "4e", 0.2367, 0.0867, 0.064], ["C", "4e", 0.4042, 0.2112, 0.6264], ["H", "4e", 0.0485, 0.7215, 0.3666], ["H", "4e", 0.047, 0.1623, 0.4299], ["H", "4e", 0.1166, 0.5129, 0.7222], ["H", "4e", 0.2721, 0.1764, 0.885], ["H", "4e", 0.3114, 0.0335, 0.6285], ["H", "4e", 0.3331, 0.5907, 0.5656], ["H", "4e", 0.4843, 0.2369, 0.2189], ["H", "4e", 0.4566, 0.6766, 0.9201]], "relaxed_in": "r²SCAN+rVV10", "starting_structure": "a measured one from the Crystallography Open Database"}, "ground_state": {"method": "r²SCAN+rVV10", "program": "dft", "energy_above_hull_meV_per_atom": 31, "magnetic_order": "none"}, "notes_on_the_results": {"notes": ["The remaining notes are on the crystal's structure and ground state.", "Its volume ends 8% smaller than in the measured structure from which it began. The calculation leaves out thermal and zero-point expansion."]}, "run_times": {"this_property": ["r²SCAN+rVV10 single point with electric field gradients (48 atoms, 120 k-points): 7 s on 16 vCPUs (AMD EPYC)."]}}